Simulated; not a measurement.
{"formula": "Ba5Pt2O9", "space_group": "P321", "property": "elastic stiffness", "method": {"name": "r²SCAN, from the stresses under strains of about 1% with the atoms relaxed, at 0 K", "program": "dft", "known_error": "In our tests of r²SCAN on semiconductors and insulators without moments, the bulk modulus was typically 6% from the measured one (167 crystals), and the shear modulus 4%, mostly too high (57)."}, "notes": ["The constants are the independent ones, in Voigt's notation, with x along a and y in the plane of a and b.", "The first three moduli are a polycrystal's, as Hill's means of Reuss's and Voigt's bounds, and they give the sound speeds and the Debye temperature. The hydrostatic bulk modulus is a single crystal's, in the limit of zero pressure. The minimum conductivity is Cahill's estimate of what vibrations alone would carry in the same solid fully disordered, at high temperature, and isn't the crystal's.", "An elastically stable crystal can still have unstable vibrations.", "The values leave out spin–orbit coupling.", "The remaining notes are on the crystal's structure and ground state.", "In our tests on compounds of Rh, Ir, Pd, Pt or Au with oxygen or a halogen, the gap in r²SCAN was typically 30 to 50% narrower than HSE06's, which may itself be too wide.", "With spin–orbit coupling a gap in r²SCAN is usually too narrow, so it needn't be nearer the real one than the gap without."], "caution": "The crystal's structure or ground state is in some doubt; see the notes after the results.", "values": {"bulk_modulus_GPa": 85.4, "shear_modulus_GPa": 35.1, "young_modulus_GPa": 92.7, "poisson_ratio": 0.32, "elastically_stable": true, "elastic_constants_GPa": {"C11": 131, "C12": 58.6, "C13": 53.9, "C33": 180, "C44": 27.2, "C14": 1.5}, "density_g_per_cm3": 7.58, "hydrostatic_bulk_modulus_GPa": 84.8, "bulk_modulus_bounds_GPa": [84.8, 86.0], "shear_modulus_bounds_GPa": [33.9, 36.4], "universal_anisotropy_index": 0.39, "bulk_over_shear_modulus": 2.43, "young_moduli_along_x_y_z_GPa": [98.7, 98.7, 149], "linear_compressibilities_along_x_y_z_per_TPa": [4.46, 4.46, 2.88], "longitudinal_sound_speed_km_per_s": 4.18, "transverse_sound_speed_km_per_s": 2.15, "mean_sound_speed_km_per_s": 2.41, "debye_temperature_K": 281, "minimum_lattice_thermal_conductivity_W_per_m_K": 0.72}, "structure": {"cell": {"a": 10.188, "c": 8.926}, "sites": [["Ba", "1a", 0, 0, 0], ["Ba", "2d", "1/3", "2/3", 0.2466], ["Ba", "3e", 0.6339, 0, 0], ["Ba", "3f", 0.6697, 0, 0.5], ["Ba", "6g", 0.0313, 0.3347, 0.7361], ["Pt", "2c", 0, 0, 0.3458], ["Pt", "2d", "1/3", "2/3", 0.5912], ["Pt", "2d", "1/3", "2/3", 0.9001], ["O", "3f", 0.1484, 0, 0.5], ["O", "6g", 0.0069, 0.8329, 0.2215], ["O", "6g", 0.1718, 0.6497, 0.7458], ["O", "6g", 0.1754, 0.4897, 0.0251], ["O", "6g", 0.1764, 0.4938, 0.4664]], "relaxed_in": "r²SCAN", "starting_structure": "a calculated one from the Materials Project"}, "ground_state": {"method": "r²SCAN", "program": "dft", "energy_above_hull_meV_per_atom": 0, "magnetic_order": "none"}, "notes_on_the_results": {"notes": ["The remaining notes are on the crystal's structure and ground state.", "The ground state's band edges weren't searched for again with spin–orbit coupling, so its gap with that may be too wide."]}, "run_times": {"this_property": ["r²SCAN relaxation in a fixed cell for the elastic constants, 5 runs (48 atoms, 36 k-points): from 45 s (3 steps) to 1.7 min (5 steps) on 16 vCPUs (AMD EPYC), summing to 6.8 min."]}}